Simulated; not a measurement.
{"formula": "NaPb2IrO6", "space_group": "R3", "property": "band gap", "method": {"name": "HSE06, without phonons or spin–orbit coupling", "program": "dft", "known_error": "In our one test on a magnet of a 4d or 5d metal HSE06's gap was about 2 eV wider than the measured one, and in 44 magnetic insulators of 3d metals it missed by 0.7 eV on average."}, "notes": ["Whether the gap is direct is judged in the zone of the magnetic cell, which is twice as large as the crystal's primitive cell and folds its bands.", "Spin–orbit coupling, which is left out, may narrow or close this gap.", "In our tests on 186 insulators with lead, it took 0.3 eV off the gap in the median, and up to 1.4.", "HSE06 with spin–orbit coupling isn't set up here for magnets.", "An atomic sphere holds only a third to three quarters of a 4d or 5d ion's spin.", "The remaining notes are on the crystal's structure and ground state.", "Without a U, r²SCAN can turn an insulating oxide or halide with moments into a metal.", "The magnetic orders were compared without spin–orbit coupling, which is strong on Ir, and can change which is lowest.", "r²SCAN can give a metal moments that are too large, or that the real one lacks, and can choose the wrong order."], "caution": "Some of these results are doubtful; see the notes after them.", "values": {"band_gap_eV": 0.29, "gap_type": "indirect", "least_direct_gap_eV": 0.46, "band_gap_with_spin_orbit_eV": null, "sizes_of_the_largest_moments_within_atomic_spheres_μB": {"Ir": 0.87, "O": 0.13}}, "structure": {"cell": {"a": 5.673, "c": 14.799}, "sites": [["Na", "3a", 0, 0, 0], ["Pb", "3a", 0, 0, 0.2151], ["Pb", "3a", 0, 0, 0.7314], ["Ir", "3a", 0, 0, 0.5153], ["O", "9b", 0.0228, 0.7412, 0.5957], ["O", "9b", 0.0783, 0.3528, 0.1118]], "relaxed_in": "r²SCAN", "starting_structure": "a calculated one from the Alexandria database"}, "ground_state": {"method": "r²SCAN", "program": "dft", "energy_above_hull_meV_per_atom": 38, "band_gap_eV": 0.0, "band_gap_with_spin_orbit_eV": 0.0, "magnetic_order": "antiferromagnetic"}, "notes_on_the_results": {"notes": ["HSE06 can hold up moments and open a false gap in a compound of a 4d or 5d metal that is really a metal, as many ruthenates and molybdates are.", "The remaining notes are on the crystal's structure and ground state.", "Another structure of this formula, one built by analogy with a form of NaSr₂IrO₆, in space group P2_1/c, lies 14 meV per atom below the crystal.", "Spin–orbit coupling takes the ground state's density of states at the Fermi level from 0.23 to 0.37 per eV per atom.", "Spin–orbit coupling takes the ground state's largest spin moment from 0.60 to 0.33 μB."]}, "run_times": {"this_property": ["HSE06 single point with band energies, 2 runs (20 atoms, 64 k-points, bands at 3 k-points, spin-polarised): 2.2 to 3.2 min each on 16 vCPUs (Intel Xeon).", "HSE06 single point with band energies (20 atoms, 64 k-points, bands at 3 k-points, spin-polarised): 2.5 min on 32 vCPUs (Intel Xeon).", "PBEsol+U single point (20 atoms, 16 k-points, spin-polarised): 27 s on 4 vCPUs (Intel Xeon).", "PBEsol+U search for the lowest filling of the orbitals (20 atoms, 16 k-points, spin-polarised, light settings): 6.5 min on 4 vCPUs (Intel Xeon).", "PBEsol+U single point, 3 runs (20 atoms, 16 k-points, spin-polarised): 14 to 24 s each on 4 vCPUs (Intel Xeon), summing to 56 s.", "Together these used 3.3 vCPU-hours."]}}